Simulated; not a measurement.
{"material": "Fm-3m Cu(100) on Pnnm CuSe₂(010)", "family": "joints between two conductors", "design": {"substrate": "CuSe2", "film": "Cu", "fit": 1}, "method": "One abrupt interface between two stoichiometric slabs in vacuum, at 0 K, with the film strained to the substrate. Each crystal was relaxed beforehand in r²SCAN+rVV10 in VASP. The learned potential PET-MAD ranked its faces and endings, and with D3 chose the arrangement, and but for a ferromagnet set the film's thinning and inner displacements and each slab's far face, which DFT holds as they are. r²SCAN+rVV10 in our DFT code (PAW, 480 eV, dipole correction) relaxed up to 6 Å on each side of the interface, and the same atoms of each slab alone, for up to three pairs of endings. The values are those of the pair with the highest work of separation less what its two cuts cost in the potential.", "check_against_measurements": {"summary": "The works were compared with published values for 30 pairs. The 6 pairs of solid elements, whose values rest on estimated surface energies, were 0.27 J/m² off (root mean square), but the 24 of a metal on a carbide, nitride or boride, mostly measured as liquid drops and then raised by 28% (the median by which the solid metals' calculated surface energies exceed their liquids' measured surface tensions), were 1.3 J/m² too high on average, and their differences hardly beat predicting none (1.15 against 1.26 J/m²). The work functions of 41 faces, nearly all of elements, were 0.31 eV off, and 0.11 eV too low on average. Works between other compounds, and the distance, are unchecked. About a fifth of the library was added after this comparison: most of its magnets, ordered alloys and semimetals, every crystal of over 24 atoms, and those with Pr, Nd or a noble gas.", "properties": {"work of separation": {"bar": "missed, with an error in a change of 1.18 J/m², against a bar of 0.45 and 1.44 for predicting no change", "least_change_taken_as_resolved": "1.45 J/m²"}, "contact potential": {"bar": "missed, with an error in a change of 0.41 eV, against a bar of 0.30 and 0.82 for predicting no change", "least_change_taken_as_resolved": "0.45 eV"}}}, "warnings": ["Nothing tests whether the two crystals would react, or whether this interface could be grown. Other faces, endings or oxygen contents can give very different values."], "substrate": {"formula": "CuSe2", "space_group": "Pnnm", "lattice_lengths_A": [5.006, 6.195, 3.737], "face": "(010)", "cells_in_the_ending": 1, "outer_planes_before_relaxing": "Se, Cu at 0.7 Å, Se at 1.4 Å", "bare_work_function_eV": 5.23}, "film": {"formula": "Cu", "space_group": "Fm-3m", "lattice_lengths_A": [3.569, 3.569, 3.569], "face": "(100)", "cells_in_the_ending": 1, "outer_planes_before_relaxing": "Cu, Cu at 1.8 Å", "bare_work_function_eV": 4.58}, "fit": "6 cells of Cu(100) on 2 of CuSe₂(010), with [011] along [100], in 37.4 Å² and 66 atoms; the film is strained by −0.8% and −1.3% in the plane and +1.4% along its normal", "values": {"work_of_separation_J_per_m2": 1.62, "shortest_distance_across_A": 2.37, "contact_potential_eV": -0.64}, "standard_errors": {}, "definitions": {"work_of_separation_J_per_m2": "The energy to part the interface into two relaxed slabs, with the film still strained.", "shortest_distance_across_A": "The shortest distance between an atom of the substrate and one of the film.", "contact_potential_eV": "The film's work function less the substrate's, on the bare faces that join."}, "search": ["the learned potential PET-MAD, with D3's dispersion, relaxed 32 placings, and has a work of separation of 1.77 J/m² for this one", "CuSe₂ ends, before relaxing and in one cell of its face, in Se, Cu at 0.7 Å, Se at 1.4 Å"], "other_endings": [], "bonding": "shortest distance across 2.37 Å (Cu–Se, the film's atom first); contacts within 1.17 times their covalent radii and 0.7 Å of both atoms' shortest: Cu–Se 16.0 per nm² at 2.37–2.51 Å, Cu–Cu 5.3 per nm² at 2.89 Å", "structure": {"cell_A": [[0.0, 5.006, 0.0], [-7.474, 0.0, 0.0], [0.0, 0.0, 38.4]], "symbols": "Se Cu Se Se Cu Se Se Cu Se Se Cu Se Se Cu Se Se Cu Se Se Cu Se Se Cu Se Cu Cu Cu Cu Cu Cu Cu Cu Cu Cu Cu Cu Cu Cu Cu Cu Cu Cu Cu Cu Cu Cu Cu Cu Cu Cu Cu Cu Cu Cu Cu Cu Cu Cu Cu Cu Cu Cu Cu Cu Cu Cu", "substrate_atoms": 24, "positions_from_the_learned_potential_A": [[-3.75, 3.91, 7.5], [-1.88, 2.55, 8.41], [-3.74, 0.89, 8.77], [-1.87, 3.47, 10.69], [-3.74, 0.02, 11.32], [-1.87, 1.56, 12.06], [-3.75, 4.06, 13.71], [-1.87, 2.53, 14.45], [-3.72, 0.91, 15.13], [-1.87, 3.33, 16.76], [-3.72, 4.73, 17.33], [-1.87, 1.07, 18.58], [-0.01, 3.91, 7.5], [-5.61, 2.55, 8.41], [-0.01, 0.89, 8.77], [-5.61, 3.47, 10.69], [-0.01, 0.02, 11.32], [-5.61, 1.56, 12.06], [-7.45, 4.06, 13.71], [-5.6, 2.49, 14.47], [-0.01, 0.91, 15.13], [-5.6, 3.23, 16.87], [-0.02, 4.73, 17.32], [-5.61, 1.09, 18.16], [-3.11, 4.8, 30.9], [-1.87, 1.05, 29.16], [-3.11, 4.81, 27.36], [-1.87, 1.05, 25.57], [-3.12, 4.8, 23.8], [-1.87, 1.04, 22.03], [-3.15, 4.78, 20.2], [-0.62, 4.8, 30.9], [-6.85, 1.05, 29.16], [-0.62, 4.81, 27.36], [-6.85, 1.05, 25.57], [-0.62, 4.8, 23.8], [-6.85, 1.05, 22.02], [-0.6, 4.78, 20.2], [-5.6, 4.8, 30.9], [-4.36, 1.05, 29.16], [-5.6, 4.81, 27.36], [-4.36, 1.05, 25.57], [-5.61, 4.8, 23.79], [-4.36, 1.04, 22.02], [-5.61, 4.78, 20.25], [-3.11, 2.3, 30.9], [-1.87, 3.55, 29.16], [-3.11, 2.3, 27.36], [-1.87, 3.55, 25.57], [-3.11, 2.3, 23.79], [-1.86, 3.56, 22.01], [-3.12, 2.33, 20.24], [-0.62, 2.3, 30.9], [-6.85, 3.55, 29.16], [-0.62, 2.3, 27.36], [-6.85, 3.55, 25.57], [-0.62, 2.31, 23.8], [-6.85, 3.55, 21.99], [-0.6, 2.34, 20.24], [-5.6, 2.3, 30.9], [-4.36, 3.55, 29.16], [-5.6, 2.3, 27.36], [-4.36, 3.55, 25.57], [-5.6, 2.3, 23.79], [-4.35, 3.54, 21.99], [-5.6, 2.3, 20.22]], "relaxed_positions_A": [[-3.75, 3.91, 7.5], [-1.88, 2.55, 8.41], [-3.74, 0.89, 8.77], [-1.87, 3.47, 10.69], [-3.74, 0.02, 11.32], [-1.87, 1.56, 12.06], [-3.75, 4.05, 13.74], [-1.87, 2.53, 14.48], [-3.73, 0.92, 15.14], [-1.87, 3.35, 16.83], [-3.71, 4.78, 17.35], [-1.87, 1.15, 18.61], [-0.01, 3.91, 7.5], [-5.61, 2.55, 8.41], [-0.01, 0.89, 8.77], [-5.61, 3.47, 10.69], [-0.01, 0.02, 11.32], [-5.61, 1.56, 12.06], [-7.47, 4.05, 13.74], [-5.61, 2.49, 14.48], [-0.02, 0.92, 15.14], [-5.61, 3.28, 16.87], [-0.02, 4.78, 17.35], [-5.61, 1.18, 18.18], [-3.11, 4.8, 30.97], [-1.87, 1.05, 29.22], [-3.11, 4.81, 27.42], [-1.87, 1.05, 25.64], [-3.12, 4.8, 23.84], [-1.87, 1.04, 22.04], [-3.15, 4.77, 20.18], [-0.62, 4.8, 30.97], [-6.85, 1.05, 29.22], [-0.62, 4.81, 27.42], [-6.85, 1.05, 25.64], [-0.62, 4.8, 23.84], [-6.86, 1.04, 22.05], [-0.59, 4.77, 20.18], [-5.61, 4.8, 30.97], [-4.36, 1.05, 29.22], [-5.6, 4.81, 27.42], [-4.36, 1.05, 25.64], [-5.61, 4.8, 23.84], [-4.36, 1.04, 22.05], [-5.61, 4.77, 20.26], [-3.11, 2.3, 30.97], [-1.87, 3.55, 29.22], [-3.11, 2.3, 27.42], [-1.87, 3.55, 25.64], [-3.11, 2.3, 23.83], [-1.87, 3.57, 22.03], [-3.13, 2.34, 20.28], [-0.62, 2.3, 30.97], [-6.85, 3.55, 29.22], [-0.62, 2.3, 27.42], [-6.85, 3.55, 25.64], [-0.62, 2.3, 23.83], [-6.86, 3.56, 22.02], [-0.6, 2.34, 20.28], [-5.61, 2.3, 30.97], [-4.36, 3.55, 29.22], [-5.6, 2.3, 27.42], [-4.36, 3.55, 25.64], [-5.61, 2.3, 23.84], [-4.35, 3.56, 22.02], [-5.61, 2.31, 20.26]], "largest_force_eV_per_A": 0.026}, "run_times": ["structure search with the learned potential PET-MAD and D3 (66 atoms): 125 s on 16 vCPUs (Intel Xeon).", "r²SCAN+rVV10 relaxation of a slab in our DFT code, 3 runs (24 to 66 atoms): 18 to 133 s each on 16 vCPUs (AMD EPYC).", "r²SCAN+rVV10 single point of a slab in our DFT code, 3 runs (24 to 66 atoms): 20 to 119 s each on 16 vCPUs (AMD EPYC)."]}